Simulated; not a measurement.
{"formula": "Hf2NbC3", "space_group": "P-3m1", "property": "electron–phonon coupling and superconductivity", "method": {"name": "Harmonic phonons and their coupling to the electrons by linear response in PBEsol, with spin–orbit coupling, and then the isotropic Eliashberg equations, with an assumed μ* of 0.13, the conventional value (arXiv:cond-mat/9604124), which we take at the phonons' root mean square energy", "program": "dft", "known_error": "In our tests on 11 heavy superconductors it gave 0.4 to 3.4 times the measured transition temperatures, and typically 0.8 times."}, "notes": ["The mesh of phonons stands for a supercell 14 Å wide. The electrons' smearing of 0.4 eV, with which the phonons were calculated, can hide a weak charge-density wave. For the sums over the Fermi surface, the phonons and their coupling were interpolated onto a much denser mesh.", "Our own script gets the gap at 0 K, which is Δ and not 2Δ, from the isotropic transition by Mitrović's fit, the coherence length from that gap, and the penetration depth from λ and the plasma energy, as means over directions for a crystal without defects.", "It's in PBEsol since we don't run r²SCAN's linear response with spin–orbit coupling."], "caution": "Some of these results are doubtful; see the notes after them.", "structure": {"cell": {"a": 3.24, "c": 7.945}, "sites": [["Hf", "2d", "1/3", "2/3", 0.3312], ["Nb", "1a", 0, 0, 0], ["C", "1b", 0, 0, 0.5], ["C", "2d", "1/3", "2/3", 0.8394]], "relaxed_in": "r²SCAN", "starting_structure": "a calculated one from the Open Quantum Materials Database"}, "values": {"electron_phonon_coupling_lambda": 0.47, "lambda_by_the_element_that_moves": {"Hf": 0.17, "Nb": 0.11, "C": 0.19}, "three_lowest_branches_share_of_lambda_percent": 18, "most_strongly_coupled_share_of_the_zone_that_gives_half_of_lambda_percent": 43, "superconducting_temperature_K": 1.6, "superconducting_temperature_at_other_mu_star_K": {"0.10": 3.1, "0.16": 0.76}, "superconducting_temperature_anisotropic_K": 1.7, "superconducting_temperature_by_mcmillans_formula_K": 2.0, "superconducting_temperature_by_allen_and_dynes_formula_K": 2.1, "superconducting_gap_meV": 0.25, "gap_spread_percent": 33, "london_penetration_depth_nm": 51, "coherence_length_nm": 350, "sommerfeld_coefficient_with_phonon_enhancement_mJ_per_K2_per_mol_of_formula_units": 5.6, "states_of_both_spins_at_fermi_level_per_eV_per_atom": 0.27, "plasma_energy_eV": 4.7, "root_mean_square_fermi_speed_1e6_m_per_s": 0.61, "coupling_weighted_logarithmic_mean_phonon_energy_meV": 34, "coupling_weighted_root_mean_square_phonon_energy_meV": 48, "lambda_times_mean_square_phonon_energy_meV2": 1100, "phonon_energy_below_which_half_of_lambda_lies_meV": 27, "highest_phonon_energy_meV": 87}, "ground_state": {"method": "r²SCAN", "program": "dft", "energy_above_hull_meV_per_atom": 0, "magnetic_order": "none"}, "notes_on_the_results": {"notes": ["The values aren't for the structure given, but for the one to which it relaxes again in PBEsol without spin–orbit coupling, where its volume is 2.1% smaller.", "The anisotropic transition temperature is from equations that let the gap vary over the Fermi surface, and follow the density of states away from the Fermi level. At a quarter of that temperature, the middle 90% of the states at the Fermi level have gaps of 0.22 to 0.30 meV, a spread of 33% of their mean.", "With an eighth of the points on the mesh for the Fermi surface, λ comes out within 1%, and the transition within 0.1 K. The full mesh's density of states is within 3% of the converged one. The phonons' own mesh wasn't refined. At q = (0, 0, 0.5) and q = (0.5, 0, 0.5) in the reciprocal axes of the cell that is given, where a distortion would double the primitive cell, the phonons are merely interpolated, so an instability there could be missed."]}, "run_times": {"this_property": ["PBEsol single point, 2 runs (6 atoms): 6 s (144 k-points) and 10 s (1,125 k-points) on 4 vCPUs (AMD EPYC).", "PBEsol relaxation (6 atoms, 576 k-points, 6 steps): 15 s on 4 vCPUs (Intel Xeon Platinum 8488C).", "PBEsol+SOC DFPT electron–phonon coupling with its ground state, Boltzmann resistivity and Eliashberg equations (6 atoms, 288 k-points, 36-point q-mesh, 7,776-point fine k- and q-mesh): 3.3 h on 60 vCPUs (Intel Xeon).", "Together these used 199 vCPU-hours."]}}